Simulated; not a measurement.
{"formula": "YZn3As3", "space_group": "Ama2", "property": "spin–orbit splittings at the band edges", "method": {"name": "r²SCAN with spin–orbit coupling", "program": "dft", "known_error": "In our tests on 11 semiconductors with no atom heavier than tellurium, r²SCAN's split-off energies were typically 5% under the measured ones (in Carrier and Wei, arXiv:cond-mat/0403409), while its gaps are usually too narrow, and its spin splittings have had only one test against measurement (Sakano et al., arXiv:1205.3005)."}, "notes": ["The bands, and so the gap, were made self-consistent with spin–orbit coupling, with no atom moved.", "Coordinates of k are in the reciprocal axes of the conventional cell."], "caution": "Some of these results are doubtful; see the notes after them.", "structure": {"cell": {"a": 20.312, "b": 7.129, "c": 4.104}, "sites": [["Y", "4a", 0, 0, 0], ["Zn", "4b", 0.25, 0.1884, 0.4179], ["Zn", "8c", 0.1291, 0.3323, 0.0047], ["As", "4b", 0.25, 0.3567, 0.9137], ["As", "8c", 0.0845, 0.1663, 0.5015]], "relaxed_in": "r²SCAN", "starting_structure": "a guess, made by putting other elements into another crystal's structure, and relaxing or resizing it with learned potentials"}, "values": {"r²SCAN_gap_without_the_coupling_eV": 0.49, "r²SCAN_gap_with_the_coupling_eV": 0.44, "valence_top_at": "near k = (0.06, 0, 0)", "conduction_bottom_at": "zone-boundary point k = (0, 0.5, 0.5)", "valence_spin_splitting_meV": 6, "valence_spin_splitting_coefficient_α_eV_Å": 0.18, "conduction_spin_splitting_meV": 0, "conduction_spin_splitting_coefficient_α_eV_Å": "under 0.05"}, "ground_state": {"method": "r²SCAN", "program": "dft", "energy_above_hull_meV_per_atom": 0, "magnetic_order": "none"}, "notes_on_the_results": {"notes": ["r²SCAN's gap with the coupling, 0.44 eV, is well under HSE06's with spin–orbit coupling, 0.73, which can make the spin splittings many times too large.", "Without the coupling, the valence edge at Γ has three levels within 229 meV. With it, the second pair of levels there lies 126 meV lower than the first, and the third 281 meV lower. The closest fit to one threefold level has a split-off energy of 135 meV. That doesn't count as a value, since without the coupling another level lies only 89 meV beyond them, and may be among those pairs.", "Without the coupling, the conduction edge isn't a threefold level that lies clear of the other bands, so it gets no split-off energy.", "Spins at the valence edge: the band's two branches lie 5.9 meV apart. The edge lies 0.017 Å⁻¹ from Γ, where time reversal makes them meet, and 1.5 meV higher than the band there. Near Γ they part by 2αk, with a linear coefficient α of 0.18 eV Å along [1 0 0], 0.06 along [0 1 0], and next to nothing at right angles to both. The spins circle round the point at right angles to k, in Rashba's pattern. Their component along any one axis makes up at most 79% of their squared length, with each direction of k weighted by its splitting squared. Rashba's pattern makes up 91% of the spins' squared length, with the same weights.", "Spins at the conduction edge: the band's two branches lie within 1 meV of each other. Near the zone-boundary point k = (0, 0.5, 0.5) they have no splitting that is linear in k, or one with a coefficient under 0.05 eV Å. The fit gives about 0.012, which is too small to be resolved here.", "The remaining notes are on the crystal's structure and ground state.", "In r²SCAN, a gap as narrow as this crystal's is often half the real one, or less."]}, "run_times": {"this_property": ["r²SCAN+SOC single point with band energies (14 atoms, 60 k-points, with a search for the band edges over many further k-points): 92 s on 16 vCPUs (AMD EPYC)."]}}